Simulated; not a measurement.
{"formula": "LaMnGa3", "space_group": "Pm-3m", "property": "magnetocrystalline anisotropy and orbital moments", "method": {"name": "r²SCAN with spin–orbit coupling, by second variation with a local stand-in for r²SCAN's exchange–correlation kernel in the spins' response", "program": "dft", "known_error": "We haven't tested its orbital moments against measurements."}, "notes": ["In the calculated order, spins are opposed in all of the Mn–Mn pairs at 4.67 Å and in none at 6.61 Å. The real crystal's pattern can be another.", "Orbital moments are means over a site's atoms, within atomic spheres, in second variation, and positive where parallel to the atom's spin.", "The finest k-mesh has 216 points, with 118 empty bands and a smearing of 0.1 eV.", "The remaining notes are on the crystal's structure and ground state.", "r²SCAN can give a metal moments that are too large, or that the real one lacks, and can choose the wrong order."], "values": {"anisotropy_constant_MJ_per_m3": null, "orbital_moments_μB": {"spins along a": {"Mn": 0.016}}}, "structure": {"cell": {"a": 4.673}, "sites": [["La", "1a", 0, 0, 0], ["Mn", "1b", 0.5, 0.5, 0.5], ["Ga", "3c", 0, 0.5, 0.5]], "relaxed_in": "r²SCAN", "starting_structure": "a calculated one from the Alexandria database"}, "ground_state": {"method": "r²SCAN", "program": "dft", "energy_above_hull_meV_per_atom": 126, "magnetic_order": "antiferromagnetic"}, "notes_on_the_results": {"notes": ["Spin–orbit coupling is added to the collinear state by second variation. In r²SCAN the spin moments within atomic spheres are Mn ±2.34 μB.", "The crystal and its order are cubic, so to second order in the coupling no direction is favoured. The fourth-order constant that is left isn't calculated. In a metal it is usually some hundredths of a MJ/m³, but can be much more where an atom has a large orbital moment."]}, "run_times": {"this_property": ["r²SCAN single point with force-theorem magnetic anisotropy (10 atoms, 6×6×6 k-mesh, spin-polarised): 64 s on 4 vCPUs (Intel Xeon)."]}}